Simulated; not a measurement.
{"formula": "Gd4MgIr", "space_group": "F-43m", "property": "electric field gradients and quadrupole couplings", "method": {"name": "r²SCAN", "program": "dft", "known_error": "These runs use the DFT code's usual PAW data, as the ground state did."}, "notes": ["The gradients are for atoms at rest. Vzz is the tensor's principal value of largest size. A coupling is the size of eQVzz/h, for the isotope's tabulated quadrupole moment Q (Stone, IAEA, INDC(NDS)-0833, 2021). A site's number counts its element's sites in the structure's order.", "Spin–orbit coupling is left out, which can move the gradients at and beside Gd and Ir. In our tests it moved some heavy elements' by next to nothing, and Bi's in Bi₂Se₃ by over half.", "The gradient at Gd1, Gd2 and Gd3 is less sure than the known error says: in our tests on three metals, Gd's was 0.4 to 1.6 times the measured one.", "The remaining notes are on the crystal's structure and ground state.", "r²SCAN can choose the wrong magnetic order in a metal."], "caution": "The crystal's structure or ground state is in some doubt; see the notes after the results.", "values": {"sites": {"Gd1": {"Vzz_1e21_V_per_m2": 1.58, "asymmetry": 0.26, "isotope": "155Gd", "quadrupole_coupling_size_MHz": 48.6, "highest_NQR_line_MHz": 24.6}, "Gd2": {"Vzz_1e21_V_per_m2": -3.24, "asymmetry": 0.41, "isotope": "155Gd", "quadrupole_coupling_size_MHz": 99.6, "highest_NQR_line_MHz": 51.2}, "Gd3": {"Vzz_1e21_V_per_m2": -15.3, "asymmetry": 0.2, "isotope": "155Gd", "quadrupole_coupling_size_MHz": 469, "highest_NQR_line_MHz": 236}, "Mg": {"Vzz_1e21_V_per_m2": 0.5, "asymmetry": 0.1, "isotope": "25Mg", "quadrupole_coupling_size_MHz": 2.39, "highest_NQR_line_MHz": 0.716}, "Ir": {"Vzz_1e21_V_per_m2": 25.6, "asymmetry": 0.21, "isotope": "191Ir", "quadrupole_coupling_size_MHz": 505, "highest_NQR_line_MHz": 255}}}, "structure": {"cell": {"a": 13.866}, "sites": [["Gd", "16e", 0.0955, 0.0955, 0.0955], ["Gd", "24f", 0.3118, 0, 0], ["Gd", "24g", 0.5617, 0.25, 0.25], ["Mg", "16e", 0.3291, 0.3291, 0.3291], ["Ir", "16e", 0.8908, 0.8908, 0.8908]], "relaxed_in": "r²SCAN", "starting_structure": "a calculated one from the Open Quantum Materials Database"}, "ground_state": {"method": "r²SCAN", "program": "dft", "energy_above_hull_meV_per_atom": 0, "magnetic_order": "ferrimagnetic", "kind_of_order_is_decided_in_this_method": false}, "notes_on_the_results": {"notes": ["By Löwdin's projections in the DFT code, Ir's d orbitals hold 8.12 electrons, and dxy + dx²−y² − (dxz + dyz)/2 − dz² is −0.01, with z along the axis of Vzz. These counts move charge from anions to cations, so they compare only between sites with like neighbours, and to about 0.03 electron. A positive imbalance makes Vzz more positive, but uneven p orbitals, which aren't counted, often outweigh it.", "The gradient at Ir is less sure than the known error says.", "At Gd1, Gd2, Gd3 and Mg, a coarser mesh of k-points may change the gradient by up to a quarter, or by 0.04 × 10²¹ V/m² where it is small.", "The gradients are those of the magnetic state, whose order, uneven filling of the orbitals or slight distortion can give a site a gradient or an asymmetry that the structure's symmetry forbids. Where it makes a site's atoms differ, the largest is given. Vzz runs from +23.4 to +25.6 at Ir, from −0.80 to +1.58 at Gd1, from −3.24 to +2.48 at Gd2, from −15.3 to −13.2 at Gd3 and from +0.34 to +0.50 at Mg. An NQR line leaves out the hyperfine field of that order, which would split it.", "The remaining notes are on the crystal's structure and ground state.", "The magnetic order is undecided, since the lowest states are too close to rank with confidence. Its opposed Gd moments are equal, as in an antiferromagnet, and it counts as ferrimagnetic only because the cell that was calculated lacks the symmetry that relates their sites in the structure that is given.", "In its magnetic order, a distortion strains the crystal by up to 0.4% and shifts atoms by up to 0.07 Å, which is averaged out in the structure that is given."]}, "run_times": {"this_property": ["r²SCAN single point with electric field gradients (24 atoms, 300 k-points, spin-polarised): 13 min on 16 vCPUs (Intel Xeon).", "r²SCAN single point with electric field gradients on a coarser k-mesh as a check (24 atoms, 5×5×5 k-mesh, spin-polarised): 14 min on 16 vCPUs (Intel Xeon).", "r²SCAN single point (24 atoms, 5×5×5 k-mesh, spin-polarised): 7.6 min on 16 vCPUs (AMD EPYC).", "Together these used 9.3 vCPU-hours."]}}